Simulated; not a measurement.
{"formula": "Ba3W2O9", "space_group": "R-3c", "property": "effective masses", "method": {"name": "r²SCAN without spin–orbit coupling or phonons, as the bare bands' conductivity masses, averaged over each edge's carriers at 300 K", "program": "The DFT code and BoltzTraP2 26.3.1"}, "notes": ["A carrier's mass is the harmonic mean over directions.", "The distance to the next band is the least at one k-point, among the states within 0.1 eV of the edge.", "Spin–orbit coupling on its heavy atoms can change the masses markedly.", "Coordinates of k are in the reciprocal axes of the conventional cell.", "The remaining notes are on the crystal's structure and ground state.", "In a wide-gap oxide of Ti, V, Nb, Ta, Mo or W, the gap in r²SCAN is typically 0 to 15% below the measured edge of absorption, by our tests."], "caution": "Some of these results are doubtful; see the notes after them.", "structure": {"cell": {"a": 10.159, "c": 13.996}, "sites": [["Ba", "18e", 0.3291, 0, 0.25], ["W", "12c", 0, 0, 0.145], ["O", "18e", 0.8549, 0, 0.25], ["O", "36f", -0.0014, 0.1604, 0.0896]], "relaxed_in": "r²SCAN", "starting_structure": "a measured one from the Crystallography Open Database"}, "values": {"electron_mass_mₑ": 3.8, "electron_masses_by_direction_mₑ": {"in the ab plane": 7.4, "along c": 1.9}, "electron_density_of_states_mass_mₑ": 9.7, "effective_density_of_conduction_states_at_300_K_per_cm3": 7.6e+20, "conduction_bottom_at": "near k = (0.26, 0.26, 0)", "distance_to_the_next_conduction_band_eV": 0.0, "hole_mass_mₑ": 5.1, "hole_masses_by_direction_mₑ": {"in the ab plane": 5.9, "along c": 4.0}, "hole_density_of_states_mass_mₑ": 4.7, "effective_density_of_valence_states_at_300_K_per_cm3": 2.6e+20, "valence_top_at": "Γ", "distance_to_the_next_valence_band_eV": 0.07}, "ground_state": {"method": "r²SCAN", "program": "dft", "energy_above_hull_meV_per_atom": 0, "magnetic_order": "none"}, "notes_on_the_results": {"on_the_method": {"known_error": "We have no test on bands as narrow as its electrons' and holes', whose masses depend strongly on the functional, and whose real carriers often hop as small polarons."}}, "run_times": {"this_property": ["r²SCAN single point with band energies, 6 runs (28 atoms, 3×3×3 k-mesh): from 10 s (bands at 19 k-points) to 1.7 min (bands at 320 k-points) on 16 vCPUs, summing to 5.5 min.", "BoltzTraP2, band interpolation and Boltzmann transport (28 atoms, 14 bands, 435 irreducible k-points): 10 s on 4 vCPUs (Intel Xeon).", "Together these used 89 vCPU-minutes."]}}